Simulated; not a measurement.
{"formula": "Ba2CuAg3Sb4", "space_group": "P-4m2", "property": "Bader charges", "method": {"name": "r²SCAN+rVV10, with Bader's analysis of the density", "program": "our DFT code", "known_error": "In our tests on over 100 crystals, our DFT code's and VASP's mean charges of an element differed by 0.01 e in the median, and by about 0.3 e at most, in perchlorates, where our DFT code's match a calculation with all the electrons."}, "notes": ["Sites are numbered by element in the order of the structure's list, and are given only where an element's atoms differ by 0.05 e or more.", "A Bader charge is not an oxidation state: in a salt it's usually smaller, and in an alloy it also counts how the atoms share the space.", "Our own script averages the atoms' charges, and gives any maximum of the density on a bond between two like atoms of a non-metal or metalloid to those atoms.", "Electrons between the atoms, as in an electride, count as an atom's unless the density has a maximum there.", "The values leave out spin–orbit coupling."], "structure": {"cell": {"a": 4.771, "c": 11.436}, "sites": [["Ba", "2g", 0, 0.5, 0.2379], ["Cu", "1a", 0, 0, 0], ["Ag", "1b", 0.5, 0.5, 0], ["Ag", "2g", 0, 0.5, 0.6381], ["Sb", "1c", 0.5, 0.5, 0.5], ["Sb", "1d", 0, 0, 0.5], ["Sb", "2g", 0, 0.5, 0.8766]], "relaxed_in": "r²SCAN+rVV10", "starting_structure": "a calculated one from the Alexandria database"}, "values": {"mean_charges_e": {"Ba": 1.31, "Cu": 0.0, "Ag": -0.27, "Sb": -0.45}, "charges_of_unlike_sites_e": {"Ag1": -0.21, "Ag2": -0.3, "Sb1": -0.27, "Sb2": -0.27, "Sb3": -0.63}, "mean_basin_volumes_Å3": {"Ba": 27.4, "Cu": 17.5, "Ag": 22.2, "Sb": 30.3}}, "ground_state": {"method": "r²SCAN+rVV10", "program": "our DFT code", "energy_above_hull_meV_per_atom": 40, "magnetic_order": "none"}, "run_times": {"this_property": ["Our DFT code, r²SCAN+rVV10 single point with Bader charges (10 atoms, 384 k-points): 58 s on 4 vCPUs (AMD EPYC)."]}}